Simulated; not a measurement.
{"formula": "In12Sn2Bi7", "space_group": "P-6", "property": "electric field gradients and quadrupole couplings", "method": {"name": "r²SCAN+rVV10", "program": "dft", "known_error": "In our tests on 74 crystals, 83 quadrupole couplings of various elements lay typically 10% from the measured ones, and within 25% four times in five, though small ones can be far off."}, "notes": ["Spin–orbit coupling is left out, which can move the gradients at and beside In, Sn and Bi. In our tests it moved some heavy elements' by next to nothing, and Bi's in Bi₂Se₃ by over half."], "caution": "Some of these results are doubtful; see the notes after them.", "values": {"sites": null}, "structure": {"cell": {"a": 14.575, "c": 3.291}, "sites": [["In", "3j", 0.1058, 0.4342, 0], ["In", "3j", 0.4351, 0.1327, 0], ["In", "3k", -0.0977, 0.729, 0.5], ["In", "3k", 0.6141, 0.0985, 0.5], ["Sn", "1a", 0, 0, 0], ["Sn", "1d", "1/3", "2/3", 0.5], ["Bi", "1e", "2/3", "1/3", 0], ["Bi", "3j", 0.1332, 0.6619, 0], ["Bi", "3k", 0.1401, -0.08, 0.5]], "relaxed_in": "r²SCAN+rVV10", "starting_structure": "a calculated one from the Alexandria database"}, "ground_state": {"method": "r²SCAN+rVV10", "program": "dft", "energy_above_hull_meV_per_atom": 104, "magnetic_order": "none"}, "notes_on_the_results": {"notes": ["The gradients are for atoms at rest. Vzz is the tensor's principal value of largest size, in 10²¹ V/m², and η its asymmetry. C_Q is the size of eQVzz/h, for ²⁰⁹Bi, which has spin 9/2 and Q = −422 mb (arXiv:2503.19488). A site's number counts its element's sites in the structure's order. None is given as a value, since a gradient at Bi didn't settle.", "The gradient at Bi1 didn't settle, since its Vzz of about +13.58 changes by 4.18 on a coarser mesh of k-points.", "At Bi2, Vzz = −25.0 at right angles to c and η = 0.83, so ²⁰⁹Bi has C_Q = 255 MHz and its highest NQR line at 40.1 MHz.", "At Bi3, Vzz = −27.2 at right angles to c (towards a neighbouring In) and η = 0.47, so ²⁰⁹Bi has C_Q = 277 MHz and its highest NQR line at 45.4 MHz.", "By Löwdin's projections, Bi2's p orbital along the axis of Vzz holds 1.09 electrons, and the two across it 0.99 each on average; Bi3's p orbital along the axis of Vzz holds 1.09 electrons, and the two across it 0.97 each on average. These counts move charge from anions to cations, so they compare only between sites with like neighbours, and to about 0.03 electron. In our tests an imbalance of under 0.2 electron followed the gradient poorly.", "Vzz at other sites: In1 +2.85 (with η = 0.97, so of unsure sign), In2 −0.98 (with η = 0.88, so of unsure sign), In3 +1.60 (with η = 0.91, so of unsure sign), In4 +5.66, Sn1 −2.42, Sn2 −2.25.", "At another element's site that isn't called unsure, a coarser mesh of k-points may change the gradient by up to a quarter, or by 0.04 × 10²¹ V/m² where it is small.", "The remaining notes are on the crystal's structure and ground state.", "The crystal's relaxation moved far from the starting structure.", "Started from a learned potential's guess instead, DFT relaxes the crystal into another form, with space group P-6 and 28.73 Å³ per atom, which is 12 meV per atom lower, and which the energy above the hull doesn't count."]}, "run_times": {"this_property": ["r²SCAN+rVV10 single point with electric field gradients, 2 runs (21 atoms, 800 eV cutoff): 68 s (240 k-points) and 5.0 min (475 k-points) on 16 vCPUs.", "r²SCAN+rVV10 single point (21 atoms, 240 k-points): 79 s on 16 vCPUs (Intel Xeon).", "Together these used 2.0 vCPU-hours."]}}